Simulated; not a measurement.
{"formula": "SrSc2O4", "space_group": "Fd-3m", "property": "Seebeck coefficient against doping and temperature", "of": {"carriers": "holes"}, "method": {"name": "Boltzmann equation at a constant relaxation time, on HSE06's bands with spin–orbit coupling, as our own script fitted them to its levels and r²SCAN's", "program": "The DFT code and BoltzTraP2 26.3.1", "known_error": "In our only tests with gaps over 1 eV in r²SCAN, on three oxides and TiCoSb, whose gaps reach 2.2 eV, it fell short of all 14 measured coefficients, typically by a third."}, "notes": ["BoltzTraP2 interpolated the bands from 60 k-points that symmetry leaves distinct, and misses further points near the edges by about 3 meV.", "Each mass is that of one parabolic band with as many holes and the same conductivity or Seebeck coefficient.", "While one sign of carrier conducts, the coefficient depends on how the relaxation time changes with energy, and not on its length. The second set of values has scattering in proportion to the density of states, which in doped crystals missed measurements by more, nearly always falling short, and sometimes had the wrong sign.", "Doping only moves the Fermi level in the static crystal's bands, which is crude at 10²¹ per cm³. Phonon drag and polarons are left out, and whether the crystal can be so doped or so heated isn't calculated.", "The remaining notes are on the crystal's structure and ground state.", "The gap in r²SCAN is typically 20 to 30% too narrow, by our tests."], "caution": "Some of these results are doubtful; see the notes after them.", "values": {"net_doping_per_cm3": [1e+18, 1e+19, 1e+20, 1e+21], "seebeck_coefficient_microvolt_per_K": {"300 K": [719, 521, 325, 148], "600 K": [799, 601, 403, 208], "900 K": [835, 637, 438, 241]}, "seebeck_coefficient_with_scattering_by_density_of_states_microvolt_per_K": {"300 K": [656, 458, 264, 95], "600 K": [745, 546, 349, 158], "900 K": [792, 594, 396, 201]}, "conductivity_over_relaxation_time_1e18_per_ohm_m_s": {"300 K": [0.017, 0.17, 1.7, 16], "600 K": [0.014, 0.14, 1.4, 13], "900 K": [0.011, 0.11, 1.1, 10]}, "fermi_level_below_the_valence_band_top_eV": {"300 K": [-0.15, -0.09, -0.03, 0.05], "600 K": [-0.36, -0.25, -0.13, 0.01], "900 K": [-0.6, -0.42, -0.24, -0.06]}, "conductivity_mass_in_electron_masses": {"300 K": [1.6, 1.6, 1.6, 1.7], "600 K": [2.0, 2.0, 2.0, 2.2], "900 K": [2.6, 2.6, 2.7, 2.8]}, "seebeck_mass_in_electron_masses": {"300 K": [5.8, 5.8, 5.8, 6.0], "600 K": [5.3, 5.3, 5.3, 5.2], "900 K": [4.7, 4.7, 4.7, 4.5]}, "highest_power_factor_over_relaxation_time_1e10_W_per_m_K2_s": {"300 K": 36, "600 K": 56, "900 K": 58}, "doping_at_that_power_factor_per_cm3": {"300 K": 1e+21, "600 K": 1e+21, "900 K": 1e+21}, "seebeck_coefficient_at_that_power_factor_microvolt_per_K": {"300 K": 148, "600 K": 208, "900 K": 241}, "gap_of_these_bands_eV": 5.31}, "structure": {"origin_choice": 2, "cell": {"a": 9.255}, "sites": [["Sr", "8a", 0.125, 0.125, 0.125], ["Sc", "16d", 0.5, 0.5, 0.5], ["O", "32e", 0.2701, 0.2701, 0.2701]], "relaxed_in": "r²SCAN", "starting_structure": "a calculated one from the Materials Project"}, "ground_state": {"method": "r²SCAN", "program": "dft", "energy_above_hull_meV_per_atom": 63, "magnetic_order": "none"}, "notes_on_the_results": {"notes": ["The bands are r²SCAN's, corrected by a fit to HSE06's own levels at 41 k-points. Near the edges the fit misses a point that is left out of it by about 2 meV, on average.", "The bands have a gap of 5.31 eV, against a gap of 4.07 eV in r²SCAN with spin–orbit coupling.", "Within 0.3 eV of their top, the valence bands have maxima at X (3 valleys, shared by 2 bands) and at L (4 valleys, 0.18 eV lower). Valleys with a barrier of under 15 meV between them count as one.", "The highest power factor is sought among the dopings of 10¹⁷ to 10²¹ per cm³ that give the coefficient the carriers' own sign, and leave the Fermi level within 0.5 eV of the gap. At 300, 600 and 900 K it is still rising at one of those limits.", "The remaining notes are on the crystal's structure and ground state.", "The crystal lies 63 meV per atom above another structure of this formula, one from the Materials Project in space group Pnma."]}, "run_times": {"this_property": ["r²SCAN+SOC single point with band energies, 3 runs (14 atoms, 4×4×4 k-mesh): from 5 s (bands at 8 k-points) to 21 s (bands at 76 k-points) on 16 vCPUs (AMD EPYC), summing to 35 s.", "r²SCAN+SOC single point with band energies (14 atoms, 4×4×4 k-mesh, bands at 3 k-points): 13 s on 4 vCPUs (AMD EPYC).", "Gaussian-process model of a hybrid's correction to the bands, 3 runs: 2 to 3 s each on 4 vCPUs (AMD EPYC), summing to 7 s.", "HSE06+SOC single point with band energies, 2 runs (14 atoms, 16 k-points, light settings): 71 s (bands at 21 k-points) and 3.2 min (bands at 17 k-points) on 16 vCPUs.", "BoltzTraP2, band interpolation and Boltzmann transport (14 atoms, 14 bands, 60 irreducible k-points): 9 s on 4 vCPUs (AMD EPYC).", "BoltzTraP2, band interpolation and search for valleys (14 atoms, 14 bands, 60 irreducible k-points): 4 s on 4 vCPUs (AMD EPYC).", "Together these used 81 vCPU-minutes."]}}